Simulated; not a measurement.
{"title": "HF breaking the Si–N back bond (to *N) of (*N)₂(*NH)SiF, with H₂O as the proton's relay, on β-Si₃N₄(0001) with 6.0 F and 6.0 NH per nm²", "sort": "cleavage of a back bond", "process": "chemical etching, by neutral molecules or atoms in a vacuum, with no ions, light or solvent", "equation": "(*N)₂(*NH)SiF + HF(g) + H₂O(g) → (*N)(*NH)SiF₂ + *NH + H₂O(g)", "notation": "A star marks an atom that is bound to the rest of the solid, a dot a dangling bond, and (g) one molecule or atom in the gas.", "surface": "β-Si₃N₄(0001) with 6.0 F and 6.0 NH per nm².", "molecules": ["HF, hydrogen fluoride", "H₂O, water"], "series": [{"series": "A molecule breaks one of a surface atom's bonds (the etchant: HF; the surface: β-Si₃N₄(0001) with 6.0 F and 6.0 NH per nm²; the site: 1; the bond: to *N (a back bond); the atom's end groups: F; the atom's bonds to the solid: 3)", "what_changes": "the proton's relay", "here": "H₂O"}, {"series": "A molecule breaks one of a surface atom's bonds (the etchant: HF; the proton's relay: H₂O; the surface: β-Si₃N₄(0001) with 6.0 F and 6.0 NH per nm²; the site: 1; the atom's end groups: F; the atom's bonds to the solid: 3; the kind of bond: one to the solid)", "what_changes": "the bond", "here": "to *N (a back bond)"}, {"series": "A molecule breaks one of a surface atom's bonds (the etchant: HF; the proton's relay: H₂O; the atom's end groups: F; the atom's bonds to the solid: 3; the kind of bond: one to the solid)", "what_changes": "the surface and its site, and where an atom has unlike bonds the one that breaks", "here": "β-Si₃N₄(0001) with 6.0 F and 6.0 NH per nm²; site 1; (*N)₂(*NH)SiF; bond to *N (a back bond)"}, {"series": "A molecule breaks one of a surface atom's bonds (the etchant: HF; the proton's relay: H₂O; the surface: β-Si₃N₄(0001) with 6.0 F and 6.0 NH per nm²; the site: 1; the atom's end groups at first: F; the kind of bond: one to the solid; the earlier steps' gas: HF)", "what_changes": "the number of earlier steps on that atom, and where an atom has unlike bonds the one that breaks", "here": "0, (*N)₂(*NH)SiF, bond to *N (a back bond)"}, {"series": "A molecule breaks one of a surface atom's bonds (the etchant: HX; the proton's relay: H₂O; the surface: β-Si₃N₄(0001) with 6.0 X and 6.0 NH per nm²; the site: 1; the bond: to *N (a back bond); the atom's end groups: X; the atom's bonds to the solid: 3)", "what_changes": "the halogen X", "here": "F"}], "method": {"slab": "The slab was cut from the bulk crystal, with five atomic planes. Its lowest layers are held at the bulk's places, and their cut bonds are capped with H. Its top was annealed with the learned potential PET-MAD-S 1.6, and r²SCAN+rVV10 then chose among several forms. For this record DFT relaxed all but the 60 held atoms of the slab's 141 (Si₄₅N₆₀H₂₇F₉), in a periodic cell of 13.16 by 13.16 Å at 120° (1.50 nm²) that is 25 Å high. The cell's sides and the held atoms' places were set beforehand, with our DFT code, another plane-wave PAW code.", "dft": "Plane-wave PAW DFT in VASP 6.6.1, with a cutoff of 500 eV, the Γ point alone, Gaussian smearing of 0.01 eV and a dipole correction. Each gas is one molecule in a box, at the same cutoff. The PAW datasets are VASP's F_GW_new, H_GW, N_GW_new, O_GW_new and Si, whose projectors are applied in real space on slabs. Structures were converged on r²SCAN+rVV10's own forces, to 0.03 eV/Å unless a doubt says otherwise, by our optimiser, in which a learned potential only chooses the next point. Each energy is then a single point from a fresh start, with its total moment held at a whole number. Where a closed shell on a slab had orbitals that polarise easily, or a narrow gap, a start with opposed moments was tried too, and a triplet if that won, if the gap was narrow or, in r²SCAN+rVV10, if one atom had filled and empty levels close together. A molecule with a small gap was tried at other total moments. Other methods began from r²SCAN+rVV10's moments, and on a slab kept an open shell's total. The lowest state is given, and that search can miss a lower one. The values in HSE06-D3(BJ), rev-vdW-DF2 and RPBE are such single points on r²SCAN+rVV10's structures, and not those methods' own minima or saddles. RPBE has no dispersion term, so can put a state that dispersion binds, as it does a large adsorbed molecule, far too high. Short launches in RPBE start each run, seed its spins, and print the charges of r²SCAN+rVV10's orbitals, which they then hold still. Their energies and forces, of which VASP can warn, aren't used. HSE06's exact exchange is on VASP's coarser grid (PRECFOCK = Fast), which by an estimate puts about 1% of such cases off by 0.02 to 0.05 eV, or over 10% of a small value.", "search": "Paths were searched with the potential PET-MAD (PET-MAD-S 1.6, learned from r²SCAN without spin), with D3(BJ) added. From 2 choices of reacting atoms it relaxed 162 poses with the bonds half made, tried to climb from 12 of them to saddles, and drove the bonds from 16 other starts, and found 13 paths, repeats included. 3 of the lowest paths were then tried in DFT. The record gives one that runs downhill from the gas if there is one, and otherwise the lowest, preferring those without side reactions. Each saddle has a negative curvature in DFT, and was followed down on both sides. A lower path, or another reaction altogether, may exist. Any barrier between the gas and the path's start wasn't searched for in DFT. Beside those counts, a second search from 26 new starts, with another learned potential, offered DFT two further paths. The path that is given came from it. The lowest product was also sought by a second search, from new starts. Adsorbed forms were then sought again, by 234 relaxations on PET-MAD, this time also keeping those in which a proton passes to a base. DFT relaxed none of the new forms.", "clusters": "A value “on a cluster” is the slab's in HSE06-D3(BJ), plus the named method's less HSE06-D3(BJ)'s on H13F2N3OSi3, which is cut from each structure around the reacting atoms, with H on its 9 cut bonds. A gas is its own cluster. Those runs are PySCF's, all-electron and scalar-relativistic (X2C), with density fitting and no counterpoise correction. The functionals are in x2c-TZVPPall with added diffuse functions, and the VV10 and rVV10 terms are evaluated on densities that were converged without them. CCSD(T) is on restricted Hartree–Fock orbitals in x2c-TZVPPall, with a frozen core, and without the empty natural orbitals that MP2 and HSE06 hardly fill. MP2 adds those orbitals and the step to x2c-QZVPPall with diffuse functions, without extrapolating. Whatever the cluster leaves out, such as most of a molecule's binding by dispersion, stays the hybrid's. As a test of the cut, the change from r²SCAN+rVV10 to HSE06-D3(BJ) in the barrier differs by 0.03 eV between cluster and slab, or 3% of that value. In six steps of deposition, ωB97M-V's values on a cluster lay a mean 0.07 eV (6%) from its values on the whole slab in our DFT code, mostly binding more, and 0.19 eV (25%) for one adsorption.", "zero_point_terms": "They are harmonic, from the vibrations of 13 atoms at and around the reacting bonds, with all the others held. DFT's are from central differences of 0.03 Å, which soften the turning of an X–H, so that a free H₂'s or HF's reads up to about 200i cm⁻¹. "}, "known_errors": ["Where 17 saddles from the same search were set against experiments, mostly for small molecules on silicon and metals, r²SCAN+rVV10's energy from the gas was off by 0.38 eV on average (70% of their mean size), and too low in 16. Against seven measured activation energies of eliminations from silanes, halodisilanes and germanes in the gas, r²SCAN+rVV10 with zero-point terms was off by 0.18 eV on average (8%), and missed our mark on the changes between like reactions (0.28 eV off, or about 100% of their mean size). On those molecules ωB97M-V (7%) and CCSD(T) (5%) met our marks. The highest step of one atom's removal didn't predict the measured activation energies of eight whole etches of Si and SiO₂, and missed our mark. Three of those, all by halogens or their atoms, had a stage for which no path to a stable product was found, and the other five were off by 0.8 eV on average (about 80%). These checks, and any counts of repeated searches, are from calculations in our DFT code, another code. The quickest 26 of 28 steps that were searched afresh in both codes had the same sort of outcome, though in one a search found only a part of the path. Their r²SCAN+rVV10 barriers and other energies differed by a mean 0.018 eV (under 2%), and by at most 0.05 eV but for two reaction energies (0.13 and 0.28 eV), whose searches probably found different products. The other 2 weren't compared.", "In a random 44 steps with a whole barrier, a harder search from another seed moved that by a mean 0.04 eV (3%), and lowered no highest saddle by over 0.05 eV, but in two it found only a barrier 0.3 or 0.5 eV (5 or 48%) higher. Of eight with a partial or stray path, it lowered one by 1.05 eV (75% of those barriers' mean). Of 11 with no barrier, it gave a saddle in one. ", "Energies are electronic ones, extrapolated to no smearing, with no zero-point, thermal or entropy terms and no spin–orbit coupling. They hold for this slab and coverage, and the slab's size wasn't varied for this case.", "A lower adsorbed form may still lie nearby. "], "reacting_bonds": {"mechanism_searched": "The reacting Si atom gains F, and the N atom from which it parts gains H. The proton goes by way of H₂O, which takes it and gives up one of its own.", "site_and_mechanism": "by a relay", "bonds_to_form": ["Si85–F142", "O144–H143", "N94–H145"], "bonds_to_break": ["F142–H143", "O144–H145", "Si85–N94"]}, "outcome": "Two saddles were found on the path.", "values": [{"quantity": "barrier", "definition": "The energy of saddle 1 less that of the path's start. It's the path's largest rise from a minimum to a later saddle.", "eV": {"r²SCAN+rVV10": 1.23, "CCSD(T) on a cluster": 1.48, "HSE06-D3(BJ)": 1.38, "rev-vdW-DF2": 1.18, "RPBE": 1.49, "ωB97M-V on a cluster": 1.4}, "agreement": "The slab's 3 methods with dispersion span 0.20 eV, or 16% of r²SCAN+rVV10's value.", "zero_point_term_to_add_eV": {"r²SCAN+rVV10": -0.04}}, {"quantity": "saddle's energy from the gas", "definition": "The energy of saddle 1 less that of the reactants apart. It's negative where the saddle lies below the gas's level.", "eV": {"r²SCAN+rVV10": 0.17, "CCSD(T) on a cluster": 0.66, "HSE06-D3(BJ)": 0.48, "rev-vdW-DF2": 0.26, "RPBE": 1.16, "ωB97M-V on a cluster": 0.53}, "agreement": "The slab's 3 methods with dispersion agree on the sign, and span 0.31 eV, or 182% of r²SCAN+rVV10's value. RPBE, without dispersion, has the same sign as r²SCAN+rVV10.", "zero_point_term_to_add_eV": {"r²SCAN+rVV10": 0.12}}, {"quantity": "reverse barrier", "definition": "The energy of saddle 1 less that of the path's end. It's the largest such rise on the way back from the path's end.", "eV": {"r²SCAN+rVV10": 0.64, "CCSD(T) on a cluster": 0.87, "HSE06-D3(BJ)": 0.7, "rev-vdW-DF2": 0.45, "RPBE": 0.41, "ωB97M-V on a cluster": 0.8}, "agreement": "The slab's 3 methods with dispersion span 0.25 eV, or 39% of r²SCAN+rVV10's value.", "zero_point_term_to_add_eV": {"r²SCAN+rVV10": -0.08}}, {"quantity": "adsorption energy", "definition": "The energy of the path's start less that of the reactants apart. It's negative where the gas binds, before it reacts. Only places near the reacting sites were searched.", "eV": {"r²SCAN+rVV10": -1.06, "CCSD(T) on a cluster": -0.82, "HSE06-D3(BJ)": -0.9, "rev-vdW-DF2": -0.91, "RPBE": -0.33, "ωB97M-V on a cluster": -0.88}, "agreement": "The slab's 3 methods with dispersion agree on the sign, and span 0.16 eV, or 15% of r²SCAN+rVV10's value. RPBE, without dispersion, has the same sign as r²SCAN+rVV10.", "zero_point_term_to_add_eV": {"r²SCAN+rVV10": 0.16}}, {"quantity": "reaction energy", "definition": "The energy of the products apart less that of the reactants apart. It's negative where the step releases energy. The surface after was relaxed from this path's end, and may not be in its lowest form.", "eV": {"r²SCAN+rVV10": 0.01, "CCSD(T) on a cluster": 0.18, "HSE06-D3(BJ)": 0.2, "rev-vdW-DF2": 0.23, "RPBE": 0.8, "ωB97M-V on a cluster": 0.13}, "agreement": "The slab's 3 methods with dispersion agree on the sign, and span 0.22 eV.", "zero_point_term_to_add_eV": {"r²SCAN+rVV10": 0.12}}, {"quantity": "reaction energy to the lowest product found", "definition": "The same equation's energy, to the lowest product of a separate search over sites and conformers, which a learned potential proposed and DFT relaxed. No path to that product was calculated. This case's series take this value. Its route or site: by a relay. In it N79 is bonded to H145, Si43 and Si67; Si85 is bonded to F133, F142, N99 and N94; F142 is bonded to Si85; H145 is bonded to N79.", "eV": {"r²SCAN+rVV10": -0.34, "HSE06-D3(BJ)": -0.14, "rev-vdW-DF2": -0.19, "RPBE": 0.08}, "agreement": "The slab's 3 methods with dispersion agree on the sign, and span 0.20 eV, or 59% of r²SCAN+rVV10's value. RPBE, without dispersion, has the opposite sign to r²SCAN+rVV10."}, {"quantity": "reaction energy before anything leaves", "definition": "The energy of the path's end less that of the reactants apart.", "eV": {"r²SCAN+rVV10": -0.46, "CCSD(T) on a cluster": -0.21, "HSE06-D3(BJ)": -0.22, "rev-vdW-DF2": -0.18, "RPBE": 0.75, "ωB97M-V on a cluster": -0.27}, "agreement": "The slab's 3 methods with dispersion agree on the sign, and span 0.28 eV, or 61% of r²SCAN+rVV10's value. RPBE, without dispersion, has the opposite sign to r²SCAN+rVV10.", "zero_point_term_to_add_eV": {"r²SCAN+rVV10": 0.2}}, {"quantity": "desorption energy of what leaves", "definition": "The energy of the products apart less that of the path's end. It includes the surface's relaxation afterwards, and no barrier to it was searched for. In r²SCAN+rVV10 its surface after the step lies 0.35 eV above the lowest product found, so a better way to the gas may need up to that much less.", "eV": {"r²SCAN+rVV10": 0.47, "CCSD(T) on a cluster": 0.39, "HSE06-D3(BJ)": 0.42, "rev-vdW-DF2": 0.41, "RPBE": 0.05, "ωB97M-V on a cluster": 0.4}, "agreement": "The slab's 3 methods with dispersion agree on the sign, and span 0.06 eV, or 13% of r²SCAN+rVV10's value. RPBE, without dispersion, has the same sign as r²SCAN+rVV10.", "zero_point_term_to_add_eV": {"r²SCAN+rVV10": -0.07}}], "rate_constants": {"about": "log₁₀ of rates in s⁻¹ over one saddle at one site, by harmonic transition-state theory. Each takes its method's energies, and r²SCAN+rVV10's quantum vibrations of the atoms that the zero-point terms cover, with those under 50 cm⁻¹ raised to that. The spread is that of the methods with dispersion. It isn't the whole error, since tunnelling, other paths, anharmonic motion and the other atoms' entropy are left out. None is given where a barrier is too low for the theory, or from a molecule that the method binds by under 3kT. They haven't been checked against measurements, and aren't rates of growth or etching.", "tables": [{"of": "From the path's start over saddle 1. The molecule can desorb instead, so this doesn't rank gases by how readily they react.", "rates": [{"celsius": 25, "log10_per_second": {"r²SCAN+rVV10": -9.1, "CCSD(T) on a cluster": -13.3, "HSE06-D3(BJ)": -11.7, "rev-vdW-DF2": -8.2, "RPBE": -13.5, "ωB97M-V on a cluster": -12.0}, "spread_in_decades": 5.1}, {"celsius": 250, "log10_per_second": {"r²SCAN+rVV10": -0.8, "CCSD(T) on a cluster": -3.2, "HSE06-D3(BJ)": -2.3, "rev-vdW-DF2": -0.3, "RPBE": -3.3, "ωB97M-V on a cluster": -2.5}, "spread_in_decades": 2.9}, {"celsius": 600, "log10_per_second": {"r²SCAN+rVV10": 3.5, "CCSD(T) on a cluster": 2.1, "HSE06-D3(BJ)": 2.6, "rev-vdW-DF2": 3.8, "RPBE": null, "ωB97M-V on a cluster": 2.5}, "spread_in_decades": 1.7}]}, {"of": "Backwards from the path's end over saddle 1. The molecule can desorb instead, so this doesn't rank gases by how readily they react.", "rates": [{"celsius": 25, "log10_per_second": {"r²SCAN+rVV10": 2.2, "CCSD(T) on a cluster": -1.8, "HSE06-D3(BJ)": 1.1, "rev-vdW-DF2": 5.4, "RPBE": null, "ωB97M-V on a cluster": -0.6}, "spread_in_decades": 7.2}, {"celsius": 250, "log10_per_second": {"r²SCAN+rVV10": 5.9, "CCSD(T) on a cluster": 3.7, "HSE06-D3(BJ)": 5.3, "rev-vdW-DF2": 7.8, "RPBE": null, "ωB97M-V on a cluster": 4.4}, "spread_in_decades": 4.1}, {"celsius": 600, "log10_per_second": {"r²SCAN+rVV10": 7.9, "CCSD(T) on a cluster": 6.5, "HSE06-D3(BJ)": 7.5, "rev-vdW-DF2": 9.0, "RPBE": null, "ωB97M-V on a cluster": 6.9}, "spread_in_decades": 2.5}]}]}, "states": {"about": "All of these are r²SCAN+rVV10's, unless a key names another method. An atom's number is its place in the cell, and a bonded neighbour is any atom within about 1.3 times the sum of the covalent radii, which at a saddle can be a mere contact. Energies count from the surface before the step, with any arriving gas far away. An imaginary wavenumber is from DFT's curvature along a direction that the optimiser's model gave, so its size is roughly a lower limit. Stiff vibrations are the harmonic ones above 1300 cm⁻¹, of the atoms around the reacting bonds alone. A slab's gap and edges are those of the whole thin slab at its k-points, surface states and underside included, so they aren't the material's own. Where a molecule has no bound empty level, its LUMO is a state of its box. The dipole is the whole cell's, and is positive where its positive end is on top. Bader's charges are from VASP's smooth valence density, in basins that critic2 found, and in tests lay up to 0.23 e from those of our DFT code (about 6% of Si's, and 10% of H's). ", "in_order": [{"state": "the surface before the step", "is": "a minimum", "lengths_Å": {"Si85–N94": 1.71}, "stiff_vibrations_per_cm": [3535], "bonded_neighbours_Å": {"Si85": "F133 1.60, N99 1.69, N94 1.71, N79 1.72", "N94": "Si88 1.71, Si91 1.71, Si85 1.71"}, "bader_charges_e": {"Si85": 3.15, "N94": -2.32}, "gap_eV": {"r²SCAN+rVV10": 4.59, "HSE06-D3(BJ)": 4.98}, "band_edges_from_the_vacuum_eV": {"r²SCAN+rVV10": {"highest_filled": -6.26, "lowest_empty": -1.67}, "HSE06-D3(BJ)": {"highest_filled": -6.93, "lowest_empty": -1.95}}, "dipole_e_Å": -0.95}, {"state": "the first arriving gas", "is": "a molecule of HF", "lengths_Å": {"F142–H143": 0.92}, "stiff_vibrations_per_cm": [4055], "bonded_neighbours_Å": {"F142": "H143 0.92", "H143": "F142 0.92"}, "bader_charges_e": {"F142": -0.77, "H143": 0.77}, "homo_lumo_gap_eV": {"r²SCAN+rVV10": 9.72, "HSE06-D3(BJ)": 10.73}}, {"state": "the second arriving gas", "is": "a molecule of H₂O", "lengths_Å": {"O144–H145": 0.96}, "stiff_vibrations_per_cm": [1629, 3778, 3882], "bonded_neighbours_Å": {"O144": "H145 0.96, H146 0.96", "H145": "O144 0.96"}, "bader_charges_e": {"O144": -1.25, "H145": 0.62}, "homo_lumo_gap_eV": {"r²SCAN+rVV10": 7.19, "HSE06-D3(BJ)": 7.95}}, {"state": "the path's start", "is": "a minimum", "energy_eV": -1.06, "lengths_Å": {"Si85–F142": 4.57, "O144–H143": 1.57, "N94–H145": 3.2, "F142–H143": 0.96, "O144–H145": 0.97, "Si85–N94": 1.72}, "stiff_vibrations_per_cm": [1612, 3165, 3512, 3727, 3823], "bonded_neighbours_Å": {"Si85": "F133 1.61, N99 1.69, N94 1.72, N79 1.72", "N94": "Si85 1.72, Si88 1.72, Si91 1.72", "F142": "H143 0.96", "H143": "F142 0.96", "O144": "H146 0.96, H145 0.97", "H145": "O144 0.97"}, "bader_charges_e": {"Si85": 3.15, "N94": -2.32, "F142": -0.8, "H143": 0.76, "O144": -1.28, "H145": 0.66, "sum over the atoms from the gas": 0.02}, "gap_eV": {"r²SCAN+rVV10": 4.6, "HSE06-D3(BJ)": 5.01}, "dipole_e_Å": -0.86}, {"state": "saddle 1", "is": "a saddle", "energy_eV": 0.17, "lengths_Å": {"Si85–F142": 1.89, "O144–H143": 1.05, "N94–H145": 1.42, "F142–H143": 1.36, "O144–H145": 1.15, "Si85–N94": 1.81}, "angles_deg": {"H143–F142–Si85": 112, "N94–Si85–F142": 92, "F142–H143–O144": 151, "H145–O144–H143": 90, "O144–H145–N94": 166, "Si85–N94–H145": 102}, "imaginary_wavenumber_per_cm": 609, "stiff_vibrations_per_cm": [1480, 1559, 1744, 2488, 3527, 3778], "bonded_neighbours_Å": {"Si85": "F133 1.64, F142 1.89, N99 1.71, N94 1.81, N79 1.83", "N94": "Si88 1.76, Si91 1.76, Si85 1.81", "F142": "Si85 1.89", "H143": "O144 1.05", "O144": "H146 0.97, H143 1.05, H145 1.15", "H145": "O144 1.15"}, "bader_charges_e": {"Si85": 3.17, "N94": -2.22, "F142": -0.82, "H143": 0.71, "O144": -1.27, "H145": 0.6}, "gap_eV": {"r²SCAN+rVV10": 4.59, "HSE06-D3(BJ)": 5.0}, "dipole_e_Å": -0.62}, {"state": "intermediate 1", "is": "a minimum", "energy_eV": -0.13, "lengths_Å": {"Si85–F142": 1.72, "O144–H143": 0.97, "N94–H145": 1.07, "F142–H143": 1.81, "O144–H145": 1.72, "Si85–N94": 1.87}}, {"state": "saddle 2", "is": "a saddle", "energy_eV": 0.09, "lengths_Å": {"Si85–F142": 1.67, "O144–H143": 0.97, "N94–H145": 1.04, "F142–H143": 2.03, "O144–H145": 1.98, "Si85–N94": 2.0}, "angles_deg": {"H143–F142–Si85": 95, "N94–Si85–F142": 130, "F142–H143–O144": 138, "H145–O144–H143": 106, "O144–H145–N94": 150, "Si85–N94–H145": 94}, "stiff_vibrations_per_cm": [1639, 3116, 3492, 3682, 3837], "bonded_neighbours_Å": {"Si85": "F142 1.67, F133 1.68, N79 1.75, N99 1.76, N94 2.00", "N94": "H145 1.04, Si91 1.81, Si88 1.81, Si85 2.00", "F142": "Si85 1.67", "H143": "O144 0.97", "O144": "H146 0.96, H143 0.97", "H145": "N94 1.04"}, "bader_charges_e": {"Si85": 3.18, "N94": -2.05, "F142": -0.85, "H143": 0.66, "O144": -1.27, "H145": 0.52}, "gap_eV": {"r²SCAN+rVV10": 4.59, "HSE06-D3(BJ)": 5.0}, "dipole_e_Å": -0.69}, {"state": "the path's end", "is": "a minimum", "energy_eV": -0.46, "lengths_Å": {"Si85–F142": 1.59, "O144–H143": 0.96, "N94–H145": 1.01, "F142–H143": 3.98, "O144–H145": 4.08, "Si85–N94": 3.04}, "stiff_vibrations_per_cm": [1604, 3324, 3569, 3744, 3849], "bonded_neighbours_Å": {"Si85": "F142 1.59, F133 1.60, N99 1.68, N79 1.71", "N94": "H145 1.01, Si91 1.70, Si88 1.70", "F142": "Si85 1.59", "H143": "O144 0.96", "O144": "H146 0.96, H143 0.96", "H145": "N94 1.01"}, "bader_charges_e": {"Si85": 3.19, "N94": -2.02, "F142": -0.87, "H143": 0.67, "O144": -1.28, "H145": 0.49}, "gap_eV": {"r²SCAN+rVV10": 4.61, "HSE06-D3(BJ)": 5.01}, "dipole_e_Å": -0.62}, {"state": "the surface after the step", "is": "a minimum", "lengths_Å": {"Si85–F142": 1.59, "N94–H145": 1.01, "Si85–N94": 3.04}, "stiff_vibrations_per_cm": [3515, 3565], "bonded_neighbours_Å": {"Si85": "F142 1.59, F133 1.60, N99 1.69, N79 1.71", "N94": "H145 1.01, Si91 1.69, Si88 1.70", "F142": "Si85 1.59", "H145": "N94 1.01"}, "bader_charges_e": {"Si85": 3.19, "N94": -2.02, "F142": -0.87, "H145": 0.49}, "gap_eV": {"r²SCAN+rVV10": 4.61, "HSE06-D3(BJ)": 5.03}, "band_edges_from_the_vacuum_eV": {"r²SCAN+rVV10": {"highest_filled": -6.26, "lowest_empty": -1.64}, "HSE06-D3(BJ)": {"highest_filled": -6.92, "lowest_empty": -1.89}}, "dipole_e_Å": -0.93}, {"state": "the leaving gas", "is": "a molecule of H₂O", "lengths_Å": {"O144–H143": 0.96}, "stiff_vibrations_per_cm": [1631, 3779, 3882], "bonded_neighbours_Å": {"H143": "O144 0.96", "O144": "H146 0.96, H143 0.96"}, "bader_charges_e": {"H143": 0.63, "O144": -1.24}, "homo_lumo_gap_eV": {"r²SCAN+rVV10": 7.2, "HSE06-D3(BJ)": 7.96}}]}, "structures": {"about": "Positions in Å of the reacting groups and the atoms that hold them, with the vacuum along +z. The minima and saddles are r²SCAN+rVV10's. The slab is periodic in its plane, so two bonded atoms may be printed a cell apart.", "the path's start": "N79 1.99 1.40 11.54; Si85 1.53 2.23 12.97; Si88 3.89 4.03 12.98; Si91 1.16 5.17 12.97; N94 2.19 3.80 13.14; N99 -0.15 2.38 12.93; F133 1.97 1.43 14.29; F142 -2.27 3.83 14.94; H143 -1.55 3.47 15.47; O144 -0.21 3.00 16.13; H145 0.48 3.61 15.83; H146 0.14 2.11 15.96", "saddle 1": "N79 1.96 1.43 11.61; Si85 1.51 2.13 13.23; Si88 3.94 4.03 12.95; Si91 1.14 5.14 12.97; N94 2.23 3.80 13.32; N99 -0.15 2.35 12.91; F133 2.64 1.23 14.01; F142 0.89 2.25 15.01; H143 1.64 3.10 15.77; O144 2.27 3.93 15.86; H145 2.35 3.99 14.72; H146 3.13 3.67 16.21", "saddle 2": "N79 1.91 1.34 11.59; Si85 1.44 1.89 13.18; Si88 3.95 4.02 12.98; Si91 1.10 5.11 12.97; N94 2.20 3.73 13.35; N99 -0.12 2.63 12.86; F133 2.81 1.41 14.01; F142 0.67 0.93 14.32; H143 1.20 2.07 15.91; O144 1.45 2.99 16.09; H145 2.17 3.72 14.40; H146 2.07 2.95 16.82", "the path's end": "N79 1.83 1.21 11.56; Si85 0.98 1.33 13.04; Si88 3.96 4.04 13.03; Si91 1.16 5.24 13.02; N94 2.30 4.04 13.37; N99 -0.16 2.56 12.90; F133 1.93 1.47 14.31; F142 0.10 0.07 13.48; H143 -2.13 2.71 15.46; O144 -1.90 3.57 15.09; H145 2.04 3.36 14.07; H146 -1.44 4.05 15.78"}, "notes_on_the_results": {"doubts": ["The crystal's own narrow channels run straight through the slab, to its held back. Its lowest empty level lies at its back."]}, "run_times": ["search for the lowest product with the learned potential PET-MAD and D3(BJ), 2 runs (143 to 146 atoms): 843 to 937 s each on 16 vCPUs (AMD EPYC).", "search for the step's paths with the learned potential PET-MAD and D3(BJ) (146 atoms): 7,788 s on 16 vCPUs (AMD EPYC).", "starts for a second search with the learned potential PET-MAD and D3(BJ) (146 atoms): 435 s on 8 vCPUs (AMD EPYC).", "searches for saddles and their ends with a learned potential, and not DFT (146 atoms): 107 s on one shared H100.", "single points on a second search's paths with the learned potential PET-MAD and D3(BJ) (146 atoms): 151 s on 4 vCPUs (AMD EPYC).", "first guesses at the step's saddles with the learned potential PET-MAD and D3(BJ) (143 atoms): 327 s on 16 vCPUs (AMD EPYC).", "relaxations with a learned potential, and not DFT (143 atoms): 44 s on one shared H100.", "checks of the proposed structures with the learned potential PET-MAD and D3(BJ) (143 atoms): 22 s on 8 vCPUs (AMD EPYC).", "search for adsorbed complexes with the learned potential PET-MAD and D3(BJ), 2 runs (146 atoms): 1,092 to 1,145 s each on 16 vCPUs (AMD EPYC).", "single points of a molecule or a capped cluster in HSE06-D3(BJ), ωB97M-V, r²SCAN+rVV10, in a triple-zeta basis, in PySCF, 9 runs (2 to 22 atoms): 10 to 254 s each on 8 vCPUs (AMD EPYC, Intel Xeon).", "CCSD(T) of a molecule or a capped cluster in a triple-zeta basis, with MP2 in a quadruple-zeta one, in PySCF, 6 runs (17 to 22 atoms): 284 to 1,415 s each on 16 vCPUs (AMD EPYC, Intel Xeon).", "CCSD(T) of a molecule or a capped cluster in a triple-zeta basis, with MP2 in a quadruple-zeta one, in PySCF, 3 runs (2 to 3 atoms): 6 to 10 s each on 8 vCPUs (AMD EPYC, Intel Xeon)."]}